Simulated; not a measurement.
{"material": "amorphous Si₇₃C₁₁H₁₁O₅ at 2.249 g/cm³", "family": "covalent amorphous films", "design": {"base": "Si", "second": "O", "second_percent": 5, "third": "H", "third_percent": 11, "fourth": "C", "fourth_percent": 11, "packing": 96}, "nominal_atomic_percent": {"C": 11.0, "H": 11.0, "O": 5.0, "Si": 73.0}, "method": "One cell of this glass, which learned potentials quenched from the melt and DFT then relaxed. One cell's values scatter about the glass's. Springs hindered gas molecules from forming while it was hot, and O from bonding to C or H. The density is an input. So fast a quench leaves far more dangling bonds than a real film has, and the composition may really crystallise or unmix. VASP then calculated the cells in r²SCAN+rVV10 at one k-point, without spin. A cell counts as relaxed if no force is over 0.15 eV/Å. A learned potential proposes how the ions follow a strain or a field, and directions in which it slides are pinned. That can leave one cell's modulus a fifth too high. The moduli are Voigt's averages, an upper bound. Neighbours are counted within 0.4 Å of the sum of their covalent radii but not across four-membered rings, and their means are over the atoms other than hydrogen. The mean bond length averages each kind of bond's median, and leaves out bonds to hydrogen. The formation energy is from the elements' crystals and molecules, whose runs had their own cutoff and k-meshes, with no correction. The electrons' responses are plain r²SCAN's. The spectrum is of independent electrons on a finer mesh, with the empty bands raised by HSE06's shift. The index is at 633 nm, from ε∞ in a finite field, with that spectrum's dispersion. A defect's absorption can pull a cell's index below √ε∞.", "check_against_measurements": {"summary": "Against measurements on deposited films, at their measured densities, this method's mean error, and its root-mean-square error in a change, were: Young's modulus 15% high and 31% (9 cases, and 4 with no value); index 31% high and 76% (10 cases, and 7 with no value); dielectric constant κ 4% low and 23% (13 cases, and 1 with no value). Over amorphous materials of all sorts, they were 1% high and 2% for 50 bond lengths, and 1% high and 13% for 53 coordination numbers. The index did no better than predicting no change. No formation energy or thermal conductivity was compared.", "properties": {"Young's modulus": {"bar": "missed, with an error in a change of 31%, against a bar of 22% and 143% for predicting no change", "least_change_taken_as_resolved": "37%"}, "dielectric constant κ": {"bar": "missed, with an error in a change of 23%, against a bar of 15% and 40% for predicting no change", "least_change_taken_as_resolved": "27%"}, "mean bond length": {"bar": "missed, with an error in a change of 2.7% among films, against a bar of 2% and 22% for predicting no change", "least_change_taken_as_resolved": "4%"}, "mean coordination number": {"bar": "missed, with an error in a change of 13% (15% among films), against a bar of 10% and 69% for predicting no change", "least_change_taken_as_resolved": "17%"}}, "failed": {"refractive index": "an error in a change of 76%, against a bar of 3.5% and 18% for predicting no change"}}, "atoms_in_the_cell": {"C": 12, "H": 12, "O": 5, "Si": 79}, "density_g_per_cm3": 2.249, "youngs_modulus_gpa": 108.644, "mean_coordination": 3.833, "mean_bond_length_angstrom": 2.223, "formation_energy_ev_per_atom": 0.018, "pressure_gpa": -3.37, "bulk_modulus_gpa": 60.958, "shear_modulus_gpa": 45.157, "failures": [], "structure_from_the_learned_potential": {"cubic_cell_side_angstrom": 12.193, "positions_angstrom": {"C": [[4.303, 4.26, 4.913], [8.343, 5.966, 3.996], [2.858, 6.296, 2.994], [6.977, 3.008, 4.18], [7.973, 8.058, 6.1], [11.039, 4.824, 3.596], [8.761, 3.911, 1.781], [10.042, 5.784, 6.807], [5.859, 5.113, 2.248], [8.411, 9.079, 3.286], [10.872, 7.788, 4.607], [5.406, 7.146, 4.423]], "H": [[2.813, 8.883, 9.549], [11.061, 0.103, 5.094], [9.52, 11.626, 3.349], [8.093, 4.285, 8.156], [11.759, 11.52, 7.578], [11.564, 1.782, 6.123], [4.012, 9.923, 10.482], [11.193, 2.744, 1.878], [3.139, 10.282, 7.422], [4.663, 8.194, 11.909], [10.314, 3.397, 8.125], [5.319, 0.382, 5.625]], "O": [[9.609, 10.347, 5.541], [8.965, 3.188, 6.064], [9.726, 2.188, 3.785], [8.516, 0.635, 5.347], [6.699, 5.261, 6.107]], "Si": [[6.26, 1.12, 10.829], [6.568, 3.429, 11.298], [6.358, 6.778, 1.287], [10.711, 8.731, 8.684], [6.764, 10.022, 3.636], [7.527, 0.381, 0.495], [11.935, 5.52, 10.23], [4.055, 0.72, 11.464], [0.479, 7.893, 5.396], [9.523, 9.054, 1.743], [9.714, 11.808, 4.8], [3.396, 2.763, 0.127], [1.658, 2.557, 9.301], [0.497, 4.141, 4.11], [5.017, 9.593, 11.526], [6.58, 9.475, 6.143], [0.333, 0.047, 0.469], [5.307, 4.067, 9.4], [9.338, 0.406, 9.533], [7.735, 7.29, 9.739], [11.559, 5.81, 1.981], [1.885, 3.419, 2.345], [1.117, 8.973, 1.655], [2.554, 0.254, 9.704], [10.217, 3.386, 2.783], [1.761, 6.05, 4.585], [4.554, 8.239, 5.779], [8.517, 2.564, 0.458], [4.027, 6.804, 7.576], [6.085, 11.978, 2.305], [2.507, 9.213, 4.788], [0.615, 2.484, 5.733], [3.122, 5.061, 6.232], [9.024, 7.375, 7.575], [7.498, 4.483, 3.045], [9.549, 5.238, 0.627], [5.362, 8.302, 2.852], [1.977, 5.961, 10.958], [5.744, 2.04, 3.023], [1.805, 5.596, 1.493], [4.265, 11.25, 0.907], [3.948, 11.344, 8.105], [8.768, 4.308, 10.737], [10.79, 7.593, 10.816], [11.355, 8.012, 2.743], [1.036, 2.295, 0.534], [0.672, 11.212, 10.538], [11.794, 5.625, 7.792], [4.315, 0.88, 6.633], [7.132, 0.734, 8.647], [8.715, 11.136, 11.26], [12.135, 3.212, 10.842], [2.999, 8.143, 2.734], [10.632, 10.639, 0.356], [10.124, 5.994, 4.8], [8.565, 7.305, 0.059], [8.505, 2.207, 4.87], [5.769, 2.486, 7.618], [8.099, 7.299, 2.716], [2.393, 7.529, 9.124], [0.465, 7.78, 7.754], [5.411, 3.562, 1.201], [3.643, 2.775, 3.876], [2.52, 11.401, 4.024], [2.509, 1.209, 5.186], [9.298, 8.851, 4.924], [3.157, 3.989, 10.371], [6.278, 10.75, 8.223], [4.57, 5.649, 3.602], [1.315, 3.913, 7.361], [5.996, 3.811, 5.626], [0.117, 9.152, 11.714], [1.971, 11.146, 1.792], [10.007, 2.288, 10.812], [7.065, 9.608, 10.212], [9.31, 4.148, 7.331], [5.827, 6.246, 8.922], [11.12, 11.132, 8.873], [7.065, 6.619, 5.212]]}}, "structure_relaxed_by_dft": {"cubic_cell_side_angstrom": 12.193, "positions_angstrom": {"C": [[4.285, 4.231, 4.959], [8.318, 5.989, 3.937], [2.818, 6.273, 3.036], [6.967, 2.999, 4.167], [7.961, 8.056, 6.09], [11.025, 4.824, 3.569], [8.735, 3.932, 1.733], [10.041, 5.763, 6.799], [5.806, 5.1, 2.289], [8.395, 9.069, 3.27], [10.887, 7.8, 4.61], [5.372, 7.132, 4.447]], "H": [[2.83, 8.884, 9.594], [11.03, 0.145, 5.15], [9.589, 11.611, 3.322], [8.105, 4.217, 8.158], [11.807, 11.506, 7.571], [11.538, 1.77, 6.207], [4.104, 10.098, 10.396], [11.172, 2.737, 1.831], [3.168, 10.241, 7.494], [4.527, 8.234, 11.76], [10.348, 3.356, 8.093], [5.3, 0.365, 5.594]], "O": [[9.598, 10.348, 5.529], [8.98, 3.141, 6.046], [9.706, 2.193, 3.743], [8.485, 0.614, 5.284], [6.723, 5.253, 6.086]], "Si": [[6.322, 1.166, 10.86], [6.598, 3.514, 11.324], [6.217, 6.74, 1.229], [10.706, 8.735, 8.693], [6.744, 10.007, 3.641], [7.553, 0.336, 0.514], [11.94, 5.523, 10.244], [4.114, 0.744, 11.477], [0.496, 7.887, 5.424], [9.57, 9.107, 1.771], [9.713, 11.806, 4.785], [3.405, 2.762, 0.122], [1.643, 2.557, 9.348], [0.46, 4.121, 4.157], [5.021, 9.613, 11.476], [6.568, 9.48, 6.14], [0.333, 0.065, 0.447], [5.31, 3.99, 9.368], [9.373, 0.466, 9.537], [7.826, 7.109, 9.761], [11.57, 5.825, 1.961], [1.834, 3.391, 2.416], [1.147, 8.987, 1.669], [2.594, 0.261, 9.729], [10.198, 3.386, 2.736], [1.737, 6.019, 4.636], [4.525, 8.243, 5.791], [8.455, 2.541, 0.445], [4.035, 6.804, 7.584], [6.098, 11.955, 2.314], [2.483, 9.223, 4.783], [0.582, 2.468, 5.783], [3.108, 5.033, 6.275], [9.016, 7.352, 7.568], [7.474, 4.491, 3.032], [9.563, 5.306, 0.64], [5.35, 8.266, 2.862], [2.002, 5.943, 10.967], [5.73, 2.034, 3.014], [1.799, 5.558, 1.513], [4.287, 11.242, 0.9], [3.982, 11.315, 8.144], [8.712, 4.609, 10.689], [10.857, 7.606, 10.849], [11.386, 8.028, 2.744], [1.07, 2.306, 0.542], [0.705, 11.209, 10.534], [11.798, 5.622, 7.806], [4.322, 0.838, 6.643], [7.165, 0.709, 8.661], [8.749, 11.139, 11.232], [12.104, 3.236, 10.886], [2.993, 8.137, 2.759], [10.671, 10.65, 0.329], [10.105, 6.002, 4.77], [8.711, 7.44, 0.076], [8.488, 2.193, 4.835], [5.809, 2.44, 7.595], [8.048, 7.308, 2.614], [2.406, 7.535, 9.145], [0.467, 7.772, 7.775], [5.375, 3.574, 1.21], [3.627, 2.743, 3.9], [2.283, 11.416, 4.06], [2.488, 1.205, 5.242], [9.292, 8.85, 4.915], [3.186, 3.976, 10.369], [6.308, 10.723, 8.25], [4.54, 5.624, 3.642], [1.309, 3.901, 7.408], [6.006, 3.797, 5.627], [0.194, 9.169, 11.712], [1.97, 11.174, 1.784], [9.894, 2.483, 10.738], [7.125, 9.523, 10.234], [9.322, 4.107, 7.308], [5.899, 6.159, 8.837], [11.144, 11.15, 8.869], [7.056, 6.624, 5.183]]}}, "run_times": ["melt and quenches on learned NEPs in LAMMPS, and an anneal on PET-MAD-S 1.6, 6 runs (108 to 110 atoms): 5,171 to 7,613 s each on 4 vCPUs (AMD EPYC).", "r²SCAN+rVV10 relaxation in VASP, 6 runs (108 to 110 atoms): 399 to 1,557 s each on 16 vCPUs (AMD EPYC, Intel Xeon).", "a step, with no result, 4 runs: 63 to 5,773 s each on 16 vCPUs (AMD EPYC, Intel Xeon).", "r²SCAN+rVV10 elastic constants in VASP, 6 runs (108 to 110 atoms): 1,373 to 1,902 s each on 16 vCPUs (AMD EPYC, Intel Xeon).", "HSE06 levels in VASP, 4 runs (108 to 110 atoms): 113 to 218 s each on 16 vCPUs (AMD EPYC, Intel Xeon).", "r²SCAN optical spectrum in VASP, 4 runs (108 to 110 atoms): 506 to 1,278 s each on 16 vCPUs (AMD EPYC, Intel Xeon)."]}